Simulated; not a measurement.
{"formula": "MoTe2", "space_group": "P-6m2", "property": "point defect", "of": {"defect": "Te vacancy", "site": ["Te", "2g", 0, 0, 0.4037]}, "method": {"name": "HSE06 supercell at one k-point, with the atoms held where r²SCAN+rVV10 left them after a search in PBEsol, and corrected for its size", "program": "VASP 6.6.1, with our DFT code for the band gap and the permittivities, and pydefect 0.10.1 for the correction", "known_error": "Seven anion vacancies' levels were 0.5 eV from measured ones on average."}, "notes": ["Charges from +2 to −2 were calculated, in a supercell of 81 atoms whose images lie 10.6 Å apart. There, at one mean-value k-point, away from Γ, VASP relaxed 13 defect structures with PBEsol, and then, with r²SCAN+rVV10, the best at each charge that the defect held. A relaxation stops, often at its first step in the second functional, once it is predicted to gain under 4 meV more in the first or 8 meV in the second, and that gain is counted. One that runs out of steps may have up to 50 meV left. The size correction (after Kumagai and Oba) uses a static permittivity of 7.2 to 19.6 by axis. Of three sites it is on the one that is lowest at a charge of +2, by 0.02 and 0.12 eV in PBEsol. Its other charges were started only there, and on another site its levels may differ.", "The remaining notes are on the crystal's structure and ground state.", "Without spin–orbit coupling, a narrow gap in r²SCAN+rVV10 of a compound of Sb, Te, Hg or Tl can be too wide as well as too narrow."], "caution": "Some of these results are doubtful; see the notes after them.", "values": {"stable_charges": null, "transition_levels": null}, "structure": {"cell": {"a": 3.54, "c": 22.015}, "sites": [["Mo", "1a", 0, 0, 0], ["Mo", "2h", "1/3", "2/3", 0.3222], ["Te", "2g", 0, 0, 0.2406], ["Te", "2g", 0, 0, 0.4037], ["Te", "2h", "1/3", "2/3", 0.0815]], "relaxed_in": "r²SCAN+rVV10", "starting_structure": "a calculated one from the Alexandria database"}, "ground_state": {"method": "r²SCAN+rVV10", "program": "our DFT code", "energy_above_hull_meV_per_atom": 11, "magnetic_order": "none"}, "notes_on_the_results": {"notes": ["VASP then ran HSE06 on three of the defect's structures and on the perfect cell, with the atoms held. Those are the states that were stable in r²SCAN or might become so, and the hybrid hasn't tested any other charge. The valence-band top is the perfect cell's highest level, moved by r²SCAN's step from its k-point to the true top, and the gap of 1.3 eV is HSE06's by our DFT code. These values leave out spin–orbit coupling, which narrows the ground state's gap by 0.02 eV.", "Its levels in HSE06 aren't settled, since not every run finished soundly.", "Counting from the valence-band top, the study from r²SCAN+rVV10's energies, in the same gap, has (0/−1) at 0.91 eV; (−1/−2) at 1.19 eV.", "These further numbers aren't settled. By HSE06's own states, at 0 and −1, (0/−1) lies 0.52 eV below the conduction-band bottom.", "The remaining notes are on the crystal's structure and ground state.", "The crystal lies 11 meV per atom above another structure of this formula, a measured one (COD 9009147) in space group P6_3/mmc."]}, "run_times": {"this_property": ["Our DFT code, r²SCAN single point, 2 runs (9 atoms): 6 s (49 k-points) and 12 s (242 k-points) on 4 vCPUs (AMD EPYC).", "Our DFT code, r²SCAN single point with band energies, 3 runs (9 atoms): from 11 s (128 k-points, bands at 4 k-points) to 22 s (162 k-points, bands at 75 k-points) on 4 vCPUs (AMD EPYC), summing to 47 s.", "Our DFT code, HSE06 single point with band energies (9 atoms, 128 k-points, bands at 3 k-points): 1.9 min on 16 vCPUs (AMD EPYC).", "Our DFT code, HSE06 single point (9 atoms, 128 k-points): 57 s on 16 vCPUs (AMD EPYC).", "Our DFT code, r²SCAN DFPT Γ-point phonons, permittivity and Born charges with their ground state (9 atoms, 162 k-points, further k-points of its own for the field's response): 67 s on 16 vCPUs (AMD EPYC).", "pydefect, finite-size charge corrections, 13 runs: 2 to 4 s each on 4 vCPUs, summing to 36 s.", "Its runs, timed or not, include those on the perfect crystal, and the semilocal search for the defect's structures."]}}